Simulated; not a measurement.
{"formula": "Hg2CdTe3", "space_group": "Cc", "property": "infrared spectrum", "method": {"name": "r²SCAN+rVV10, from the harmonic vibrations at Γ and the Born charges, with the response to a field in r²SCAN", "program": "dft", "known_error": "In our tests of r²SCAN on 200 measured infrared and Raman lines of 41 crystals, half of the frequencies were within 1.6% and nine in ten within 7%, soft ones worst, but no intensity was compared with a measurement."}, "notes": ["By symmetry, the optical modes are 16A′ + 17A″, seen in both Raman and infrared spectra.", "Only a few kinds of bond are examined in naming a mode's motion, so it may also stretch others.", "The lines are at their harmonic, transverse frequencies. Stability away from Γ wasn't calculated. Intensities are areas, averaged over directions and for a mole of the formula as it's written. A relative one has the largest as 100. Brackets give the direction of the field that is absorbed. Only the main shares of the kinetic energy are given."], "caution": "Some of these results are doubtful; see the notes after them.", "values": {"infrared_active_lines": 33, "strongest_line_cm-1": null}, "structure": {"cell": {"a": 7.987, "b": 13.836, "c": 7.992, "beta": 109.48}, "sites": [["Hg", "4a", 0, 0.0832, 0], ["Hg", "4a", 0.0005, 0.25, 0.5005], ["Cd", "4a", -0.0003, 0.4166, 0.9997], ["Te", "4a", 0.3745, 0.4165, 0.1249], ["Te", "4a", 0.3755, 0.0829, 0.1256], ["Te", "4a", 0.3757, 0.2498, 0.6253]], "relaxed_in": "r²SCAN+rVV10", "starting_structure": "a calculated one from the Alexandria database"}, "ground_state": {"method": "r²SCAN+rVV10", "program": "dft", "energy_above_hull_meV_per_atom": 4, "magnetic_order": "none"}, "notes_on_the_results": {"notes": ["In r²SCAN+rVV10 the gap is only 0.06 eV, under our limit of 0.1 eV, below which the response to a field may not be converged. So the spectrum's numbers are only as calculated, and none but the number of lines counts as a value.", "The second strongest line, at 116 cm⁻¹, is 93% as strong as the strongest, so a small error could make them change places.", "The Born charges, as means over directions and each element's atoms, are 2.94 for Hg, 2.35 for Cd and −2.74 for Te.", "The lowest frequency is too near zero to tell whether the crystal would distort, since for such a vibration a real one under 20 cm⁻¹ can't be told from an imaginary one.", "Spin–orbit coupling closes the gap in r²SCAN+rVV10, so these values, which leave it out, may be far off.", "The remaining notes are on the crystal's structure and ground state.", "In r²SCAN+rVV10, a gap as narrow as this crystal's is often half the real one, or less."]}, "run_times": {"this_property": ["r²SCAN+rVV10 finite-difference Γ-point phonons with their ground state (12 atoms, 96 k-points): 7.6 min on 16 vCPUs (AMD EPYC).", "r²SCAN DFPT permittivity and Born charges with their ground state (12 atoms, 96 k-points, 7×7×7 k-mesh for the density and further k-points of its own for the field's response): 5.4 min on 16 vCPUs (AMD EPYC).", "Together these used 3.5 vCPU-hours."]}}